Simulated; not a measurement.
{"formula": "Cu3Fe(PO4)4", "space_group": "Pm", "property": "effective masses", "method": {"name": "r²SCAN+U without spin–orbit coupling or phonons, as the bare bands' conductivity masses, averaged over each edge's carriers at 300 K", "program": "The DFT code and BoltzTraP2 26.3.1", "known_error": "Our tests don't cover masses that fail their checks, or that are from a gap under 0.1 eV."}, "notes": ["Values are capped at 50 mₑ. A heavier mass is only rough, and the interpolation's noise can make it far too light.", "These masses can depend strongly on the U, and with the same U two codes differed by a quarter in one of our tests. Real carriers in such a crystal may hop as small polarons, which are left out.", "The remaining notes are on the crystal's structure and ground state.", "r²SCAN binds monovalent Cu in oxides too weakly against divalent Cu and the metal, by about 0.1 eV for each Cu atom in our test against measurement. So it makes Cu₂O unstable against CuO and Cu, though the real one is stable.", "In our tests on oxides, the gap in r²SCAN with a U missed measured ones by 0.5 eV on average, and was about as often too wide as too narrow.", "r²SCAN+U can choose the wrong magnetic order, or give one to a crystal that really has none."], "caution": "Some of these results are doubtful; see the notes after them.", "structure": {"cell": {"a": 5.059, "b": 5.923, "c": 9.924, "beta": 93.05}, "sites": [["Cu", "1a", 0, 0, 0], ["Cu", "1a", 0.2303, 0, 0.499], ["Cu", "1b", 0.502, 0.5, 0.8786], ["Fe", "1b", 0.835, 0.5, 0.3978], ["P", "1a", 0.4189, 0, 0.8037], ["P", "1a", 0.7984, 0, 0.2929], ["P", "1b", 0.3251, 0.5, 0.5805], ["P", "1b", 0.9519, 0.5, 0.0791], ["O", "1a", 0.1024, 0, 0.3265], ["O", "1a", 0.1231, 0, 0.8285], ["O", "1a", 0.447, 0, 0.6497], ["O", "1a", 0.7754, 0, 0.1376], ["O", "1b", 0.0097, 0.5, 0.2308], ["O", "1b", 0.2723, 0.5, 0.7308], ["O", "1b", 0.6152, 0.5, 0.5569], ["O", "1b", 0.6494, 0.5, 0.0512], ["O", "2c", 0.0876, 0.2997, 0.0112], ["O", "2c", 0.1582, 0.307, 0.5073], ["O", "2c", 0.5749, 0.1986, 0.8687], ["O", "2c", 0.6686, 0.209, 0.3517]], "relaxed_in": "r²SCAN+U (U = 2.5 eV on Fe)", "starting_structure": "a calculated one from the Materials Project"}, "values": {"electron_mass_mₑ": null, "hole_mass_mₑ": null}, "ground_state": {"method": "r²SCAN+U", "program": "dft", "energy_above_hull_meV_per_atom": 76, "magnetic_order": "antiferromagnetic"}, "notes_on_the_results": {"notes": ["Carrier masses, by BoltzTraP2 on the DFT code's bands in r²SCAN+U without spin–orbit coupling, whose gap is 0.05 eV. They are averaged over the carriers in all of a band edge's valleys at 300 K, with one relaxation time. The figures in these notes are only a guide, and aren't given as values.", "Electrons: 0.32 mₑ along b, 2.48 along c and 78 normal to the bc plane, with a harmonic mean of 0.85. Their density-of-states mass, with all bands and valleys, is 2.42 mₑ. At the edge's own wavevector, the next band of its spin lies 0.57 eV higher. Among the states within 0.1 eV of the edge, that vertical distance falls to about 0.42 eV.", "Holes: 0.85 mₑ along b, 290 at 17° from [101] and 460 at 19° from [10−1], with a harmonic mean of 2.55. Their density-of-states mass, with all bands and valleys, is 8.00 mₑ. At the edge's own wavevector, the next band of its spin lies 0.20 eV lower. Among the states within 0.1 eV of the edge, that vertical distance falls to about 0.15 eV.", "The magnetic cell is twice as large as the crystal's primitive cell. That folds the bands, so the next band can be the same one, brought from another wavevector.", "With a gap under 0.1 eV the masses are unsure, since a slight error in the levels could close it, or change a light mass greatly."]}, "run_times": {"this_property": ["r²SCAN+U single point with band energies, 9 runs (48 atoms, 180 k-points, spin-polarised): from 2.6 min (bands at 1 k-point) to 8.5 min (bands at 252 k-points) on 16 vCPUs (AMD EPYC), summing to 50 min.", "BoltzTraP2, band interpolation and Boltzmann transport (48 atoms, 12 bands, 487 irreducible k-points): 14 s on 4 vCPUs (AMD EPYC).", "Together these used 13 vCPU-hours."]}}